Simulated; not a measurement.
{"formula": "Zr2Cu3Al", "space_group": "P6_3/mmc", "property": "electric field gradients and quadrupole couplings", "method": {"name": "r²SCAN", "program": "dft", "known_error": "In our tests on 74 crystals, none a known magnet or with a U, 83 quadrupole couplings lay typically 10% from the measured ones, but small ones can be far off, and in four salts with nearly degenerate d orbitals Fe's Mössbauer splittings were mostly 1.6 to 3 times too large."}, "notes": ["The gradients are for atoms at rest. Vzz is the tensor's principal value of largest size. A coupling is the size of eQVzz/h, for the isotope's tabulated quadrupole moment Q (Stone, IAEA, INDC(NDS)-0833, 2021).", "The gradients are those of the magnetic state, whose order, uneven filling of the orbitals or slight distortion can give a site a gradient or an asymmetry that the structure's symmetry forbids. Where it makes a site's atoms differ, the largest is given. An NQR line leaves out the hyperfine field of that order, which would split it.", "The remaining notes are on the crystal's structure and ground state.", "r²SCAN can give a metal moments that are too large, or that the real one lacks, and can choose the wrong order."], "caution": "Some of these results are doubtful; see the notes after them.", "values": {"sites": {"Zr": {"Vzz_1e21_V_per_m2": 0.39, "asymmetry": 0.0, "isotope": "91Zr", "quadrupole_coupling_size_MHz": 1.65, "highest_NQR_line_MHz": 0.496}, "Cu": {"Vzz_1e21_V_per_m2": 0.56, "asymmetry": 0.46, "Vzz_axis": "along c", "isotope": "63Cu", "quadrupole_coupling_size_MHz": 2.95, "highest_NQR_line_MHz": 1.53}, "Al": {"Vzz_1e21_V_per_m2": 0.7, "asymmetry": 0.0, "isotope": "27Al", "quadrupole_coupling_size_MHz": 2.47, "highest_NQR_line_MHz": 0.74}}}, "structure": {"cell": {"a": 5.169, "c": 8.135}, "sites": [["Zr", "4f", "1/3", "2/3", 0.0594], ["Cu", "6h", 0.8301, 0.6602, 0.25], ["Al", "2a", 0, 0, 0]], "relaxed_in": "r²SCAN", "starting_structure": "a calculated one from the Alexandria database"}, "ground_state": {"method": "r²SCAN", "program": "dft", "energy_above_hull_meV_per_atom": 27, "magnetic_order": "ferromagnetic"}, "notes_on_the_results": {"notes": ["By Löwdin's projections, Cu's d orbitals hold 9.69 electrons, and dxy + dx²−y² − (dxz + dyz)/2 − dz² is +0.03, with z along the axis of Vzz. These counts move charge from anions to cations, so they compare only between sites with like neighbours, and to about 0.03 electron. A positive imbalance makes Vzz more positive, but uneven p orbitals, which aren't counted, often outweigh it.", "At Zr and Al, a coarser mesh of k-points may change the gradient by up to a quarter, or by 0.04 × 10²¹ V/m² where it is small."]}, "run_times": {"this_property": ["r²SCAN single point with electric field gradients, 2 runs (12 atoms, spin-polarised): 22 s (600 k-points) and 32 s (1,152 k-points) on 16 vCPUs (AMD EPYC).", "r²SCAN single point (12 atoms, 600 k-points, spin-polarised): 28 s on 16 vCPUs (AMD EPYC).", "Together these used 22 vCPU-minutes."]}}